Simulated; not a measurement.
{"formula": "K2AgIn3Se6", "space_group": "C2/c", "property": "relaxed structure and ground state", "method": {"name": "PBEsol", "program": "dft", "in_general": "The crystal is relaxed with density functional theory in a plane-wave PAW code, using PBEsol, a GGA functional, with spin. DFT starts from a learned potential's guess (PET-MAD or PET-OMat) where that lies near the starting structure, and from the starting structure too where the guess goes far. A few collinear magnetic orders are tried wherever a moment survives, and the relaxation keeps the starting symmetry unless such an order lowers it. All this is at 0 K, for perfectly ordered crystals, without zero-point energy, spin–orbit coupling, a Hubbard U or long-range dispersion forces."}, "values": {"volume_Å3_per_atom": 29.83, "density_g_per_cm3": 4.66, "formation_energy_eV_per_atom": -0.723, "band_gap_eV": 1.08, "least_direct_gap_eV": 1.08, "magnetic_order": "none"}, "structure": {"cell": {"a": 11.654, "b": 11.65, "c": 21.312, "beta": 98.23}, "sites": [["K", "8f", 0.0688, 0.1769, 0.0826], ["K", "8f", 0.1554, 0.4499, 0.4173], ["Ag", "4e", 0, 0.0631, 0.25], ["Ag", "4e", 0, 0.565, 0.25], ["In", "8f", 0.0355, 0.1853, 0.8883], ["In", "8f", 0.2132, 0.4371, 0.612], ["In", "8f", 0.2473, 0.1867, 0.75], ["Se", "8f", 0.0432, 0.3374, 0.5392], ["Se", "8f", 0.0976, 0.4257, 0.175], ["Se", "8f", 0.1175, 0.052, 0.6748], ["Se", "8f", 0.138, 0.2007, 0.3254], ["Se", "8f", 0.1539, 0.0345, 0.961], ["Se", "8f", 0.1558, 0.3195, 0.8256]], "relaxed_in": "PBEsol", "starting_structure": "a calculated one from the Materials Project", "before_relaxation": {"space_group": "C2/c", "cell": {"a": 11.748, "b": 11.724, "c": 21.384, "beta": 98.1}, "sites": [["K", "8f", 0.0699, 0.1773, 0.0831], ["K", "8f", 0.1549, 0.4498, 0.4168], ["Ag", "4e", 0, 0.0625, 0.25], ["Ag", "4e", 0, 0.5653, 0.25], ["In", "8f", 0.0351, 0.1862, 0.8886], ["In", "8f", 0.2146, 0.4369, 0.6117], ["In", "8f", 0.2471, 0.186, 0.75], ["Se", "8f", 0.0483, 0.334, 0.5393], ["Se", "8f", 0.1006, 0.4261, 0.1748], ["Se", "8f", 0.1171, 0.0544, 0.6744], ["Se", "8f", 0.1397, 0.201, 0.3254], ["Se", "8f", 0.1564, 0.0385, 0.9609], ["Se", "8f", 0.1556, 0.3175, 0.8257]]}}, "notes_on_the_results": {"notes": ["Relaxed K₂AgIn₃Se₆: space group C2/c, 48 atoms in the primitive cell, 29.83 Å³ per atom, 4.66 g/cm³", "Neighbours: K1 and K2 have 7 Se at 3.31 to 3.60 Å. Ag1 and Ag2 have 4 Se at 2.62 to 2.65 Å [AgSe₄ tetrahedron, angles 104 to 118°]. In1, In2 and In3 have 4 Se at 2.57 to 2.61 Å [InSe₄ tetrahedron, angles 99 to 120°]. Se1 and Se5 have 2 In at 2.60 to 2.61 Å (104 to 105° apart) and 3 K at 3.31 to 3.60 Å. Se2, Se3, Se4 and Se6 have 2 In at 2.57 to 2.59 Å, 1 Ag at 2.62 to 2.65 Å and 2 K at 3.31 to 3.51 Å. The shortest K–Ag distance is 3.99 Å.", "Formation energy: −0.723 eV per atom, from bcc K (space group Im-3m), fcc Ag (space group Fm-3m), tetragonal In (space group I4/mmm) and trigonal Se (space group P3_121).", "Magnetism: no moments survive from a start with parallel spins.", "Band gap (PBEsol): 1.08 eV, direct, at Γ."]}, "run_times": {"this_calculation": ["The learned potential PET-MAD, first guess at the structure, which DFT may not use (48 atoms): 10 s on 4 vCPUs (AMD EPYC).", "PBEsol single point, 2 runs (48 atoms): 83 s (9 k-points, spin-polarised) and 1.7 min (36 k-points) on 16 vCPUs (Intel Xeon).", "PBEsol relaxation (48 atoms, 9 k-points, 5 steps): 81 s on 16 vCPUs (Intel Xeon).", "PBEsol single point with band energies, 2 runs (48 atoms, 9 k-points): 33 s (bands at 5 k-points) and 48 s (bands at 40 k-points) on 16 vCPUs.", "Together these used 93 vCPU-minutes."]}}